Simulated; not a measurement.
{"formula": "C42H24N4", "space_group": "P-1", "property": "Bader charges", "method": {"name": "r²SCAN+rVV10, with Bader's analysis of the density", "program": "our DFT code", "known_error": "In our tests on over 100 crystals, our DFT code's and VASP's mean charges of an element differed by 0.01 e in the median, and by about 0.3 e at most, in perchlorates, where our DFT code's match a calculation with all the electrons."}, "notes": ["Sites are numbered by element in the order of the structure's list, and are given only where an element's atoms differ by 0.05 e or more.", "A Bader charge is not an oxidation state: in a salt it's usually smaller, and in an alloy it also counts how the atoms share the space.", "Our own script averages the atoms' charges, and gives any maximum of the density on a bond between two like atoms of a non-metal or metalloid to those atoms."], "caution": "The crystal's structure or ground state is in some doubt; see the notes after the results.", "values": {"mean_charges_e": {"C": 0.08, "H": 0.07, "N": -1.25}, "charges_of_unlike_sites_e": {"C1": -0.02, "C2": 0.0, "C3": -0.04, "C4": -0.01, "C5": -0.01, "C6": -0.04, "C7": -0.02, "C8": -0.05, "C9": -0.04, "C10": -0.02, "C11": -0.05, "C12": -0.05, "C13": -0.05, "C14": 0.95, "C15": -0.02, "C16": -0.01, "C17": -0.03, "C18": 0.95, "C19": -0.05, "C20": 0.21, "C21": 0.04, "H1": 0.06, "H2": 0.09, "H3": 0.04, "H4": 0.06, "H5": 0.1, "H6": 0.06, "H7": 0.06, "H8": 0.07, "H9": 0.06, "H10": 0.1, "H11": 0.09, "H12": 0.09}, "mean_basin_volumes_Å3": {"C": 10.2, "H": 6.6, "N": 22.8}}, "structure": {"cell": {"a": 6.938, "b": 10.853, "c": 11.058, "alpha": 57.24, "beta": 88.97, "gamma": 87.55}, "sites": [["C", "2i", 0.0077, 0.0445, 0.3531], ["C", "2i", 0.0172, 0.0893, 0.2058], ["C", "2i", 0.055, 0.77, 0.9017], ["C", "2i", 0.0734, 0.8566, 0.6109], ["C", "2i", 0.0806, 0.9019, 0.461], ["C", "2i", 0.1001, -0.0069, 0.169], ["C", "2i", 0.1344, 0.6755, 0.8657], ["C", "2i", 0.1442, 0.7189, 0.7219], ["C", "2i", 0.158, 0.8101, 0.4187], ["C", "2i", 0.1676, 0.8548, 0.2746], ["C", "2i", 0.2231, 0.4552, 0.3855], ["C", "2i", 0.2535, 0.428, 0.5204], ["C", "2i", 0.3662, 0.5205, 0.2788], ["C", "2i", 0.4077, 0.009, 0.8305], ["C", "2i", 0.4257, 0.1, 0.5336], ["C", "2i", 0.4315, 0.1411, 0.3937], ["C", "2i", 0.4281, 0.4659, 0.5544], ["C", "2i", 0.4412, 0.2257, 0.101], ["C", "2i", 0.4636, 0.4402, 0.6919], ["C", "2i", 0.487, 0.9146, 0.79], ["C", "2i", 0.4936, 0.9571, 0.6456], ["H", "2i", 0.0452, 0.7377, 1.0132], ["H", "2i", 0.1124, 0.0306, 0.0563], ["H", "2i", 0.0894, 0.4247, 0.3608], ["H", "2i", 0.145, 0.3756, 0.6034], ["H", "2i", 0.1922, 0.5677, 0.9471], ["H", "2i", 0.2147, 0.7015, 0.4984], ["H", "2i", 0.211, 0.6426, 0.6979], ["H", "2i", 0.2326, 0.7811, 0.2464], ["H", "2i", 0.3428, 0.54, 0.1729], ["H", "2i", 0.3682, 0.176, 0.5614], ["H", "2i", 0.3558, 0.3871, 0.775], ["H", "2i", 0.3788, 0.2498, 0.3102], ["N", "2i", 0.3392, 0.0891, 0.8595], ["N", "2i", 0.3777, 0.3418, 0.0173]], "relaxed_in": "r²SCAN+rVV10", "starting_structure": "a measured one from the Crystallography Open Database"}, "ground_state": {"method": "r²SCAN+rVV10", "program": "our DFT code", "energy_above_hull_meV_per_atom": 234, "magnetic_order": "none"}, "notes_on_the_results": {"notes": ["The basins leave out 3% of the cell, where the density is under 0.001 electrons per bohr³.", "The remaining notes are on the crystal's structure and ground state.", "In our tests on crystals of molecules, so narrow a gap in r²SCAN+rVV10 was typically 25 to 40% narrower than HSE06's, which may itself be too narrow."]}, "run_times": {"this_property": ["Our DFT code, r²SCAN+rVV10 single point with Bader charges (70 atoms, 72 k-points): 68 s on 16 vCPUs (Intel Xeon)."]}}